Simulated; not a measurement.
{"title": "A matched pair for the selective deposition of Ru: RuO₄, with EtSH as the inhibitor, on Ru(0001) and on SiOCH", "precursor": "RuO₄ [ruthenium tetroxide]", "inhibitor": "EtSH [ethanethiol]", "co-reactant": "H₂ [hydrogen]", "series": ["Selective deposition: RuO₄ [ruthenium tetroxide], after each inhibitor, on two surfaces. The first is bare Ru(0001), and the second is methylated amorphous SiO₂ (a model of SiOCH), with 2.8 Si–CH₃ and 1.4 OH per nm²"], "method": "Plane-wave PAW DFT, on periodic slabs. Learned potentials quenched any glass and proposed the poses and paths, and r²SCAN+rVV10 refined the lowest, so it gives the structures, bond lengths and charges. The other functionals' energies are single points on those structures, with hybrids only where the slab has a gap. A lower pose or path may exist, and only a few sorts of first reaction were searched. On a layer those were up to three sorts at what is left of the surface, and one attack on the inhibitor.", "known_errors": "Such calculations failed our test of whether they predict a measured selectivity. A kinetic rule, which we fixed beforehand, turned their energies into a call of growth on one surface, on the other, or with no selectivity. It was right for 22 of 50 published cases (44%), where always saying “no selectivity” is right for 25. Of the 25 selective cases it got 6 and had 3 backwards, and it called 9 of the other 25 selective. Where all the functionals agreed it was right for 19 of 38. On 24 further cases it got 11, as does that same guess. This tests the slabs, the energies and that rule together, and says nothing of any one energy's accuracy. The simpler comparisons of rates that are given here weren't tested themselves, and neither they nor the methods' agreement should be read as a forecast of whether or where a film grows. Each surface is one small, ideal patch, which is taken to stay as it is. A rate is that of the most reactive site that was found, however scarce, so a face with few such sites can seem as reactive as one with many. Steps, grain boundaries, dirt, later reactions, the precursor's decomposition in the gas and the growth of nuclei are left out, so a ratio of first steps' rates isn't a film's selectivity. This method's transition states missed our check against measurements: r²SCAN+rVV10 put 18 of 19, mostly of small molecules on silicon and metals, lower against the gas than experiments do, and was off by 0.38 eV on average (76% of their mean size, or 3.7 decades in a rate at 250 °C), and rev-vdW-DF2 by 0.30 eV (59%). A second check judged r²SCAN+rVV10's mean errors by pass marks that we fixed beforehand. Its measurements are mostly of small molecules, and its desorptions mostly of weakly bound ones, near 200 K. The 55 free-energy barriers to desorption from metals were 22% off, mostly too high, which passes, but is no better than guessing one value for all (rev-vdW-DF2 was 30% off, mostly too low, and misses). Without Au and Ag r²SCAN+rVV10's error is 32%, which would miss. The 31 on bare oxides and graphite were 18% off, which passes (rev-vdW-DF2 was 29% off, and misses). The 20 prefactors of desorption were 1.5 decades off, mostly too high, which only just passes, but is no better than guessing one value for all. The 16 free-energy barriers to a first reaction on metals were 26% off, mostly too low, which misses (rev-vdW-DF2 was 26% off, mostly too low, and misses). The 14 free-energy barriers to a layer's decomposition on metals were 51% off, mostly too high, which misses, and is no better than guessing one value for all (rev-vdW-DF2 was 50% off, and misses). The worst was four times too high, in a perfect layer that left its fragments no free site, and 3 more layers gave no value. The 10 chances that a precursor reacts at a collision were 4.2 decades off, too high in 8, which misses, and is no better than guessing one value for all (rev-vdW-DF2 was 4.0 decades off, too high in 8, and misses). About half of those references are our estimates from the dose that saturates a face, whereas the calculation is for its best site. The 12 chances that H₂ or CH₄ reacts at a collision with a metal were 1.6 decades off, too high in 12, which passes (rev-vdW-DF2 was 1.0 decades off, too high in 10, and passes). The 43 full layers' densities were 27% off, which misses. On metals the outcome was right for 42 of 43 molecules that react on heating, and 18 of 27 that leave whole, which misses. Another 5 of its slowest cases hadn't ended. No rate was checked for a precursor of Mo, Ru or Hf, on a native oxide, or for any precursor on a layer. The SiOCH slab may not be in its lowest form. ", "definitions": "Energies are electronic ones, in eV, with no zero-point term. A binding energy, a top and a reaction energy count from the surface and the molecule apart, and are negative where they lie lower. A reaction's top is its highest saddle, or what stands in for one, and its products may lie higher still. Its barrier is that top above the whole molecule's bound state, as it's given. No barrier was searched between that state and the gas or a path's start, so the desorption barrier is taken as the binding's size. A reaction's values are those of the site where its path was followed, and its product may lie lower at another. A table of the fastest reaction's rates takes each method's own fastest at each temperature. But on a layer each reaction's way in from the gas was followed too, and gives the top where it's the harder step. A layer's loss counts from the intact layer, with any co-reactant apart. It's that of one of the better-held molecules, so a weaker one may go sooner, and the last ones later. A method that has no value for it is given r²SCAN+rVV10's in the fates. Those and the uptakes are a freshly dosed layer's, before any co-reactant. A star marks what is bound to the surface, and ·H a molecule or ligand that has taken up a hydrogen.", "rates": {"about": "Rates are by transition-state theory, from each named method's energies on r²SCAN+rVV10's structures, with a value for each temperature. The spread is the range of the methods' logarithms. rev-vdW-DF2 and optB88-vdW are close kin, so their agreement shows little. Gases are ideal, with their translation, rigid rotation, symmetry number and spin. Calculated vibrations are r²SCAN+rVV10's harmonic ones, of the whole molecule and of the surface's light atoms that it engages. A small imaginary one counts as real, and any under 50 cm⁻¹ is raised to that. Vibrations from the clean face are r²SCAN+rVV10's harmonic ones for the same sort of state without the inhibitor, so they leave out any entropy that crowding takes. Estimated vibrations come from a rule of ours, which turns a gas's rigid motions into soft vibrations and is fitted to calculated ones, so their prefactors are only typical ones. On 919 calculated states, most of them outside that fit, it misses the free energy's thermal part by 12% on average (about 13-fold in a rate at 280 °C), and by far more with bulky ligands, so it's shifted to match a like calculated state where there is one. Every site is taken to cover 0.2 nm², to match the calculated one, to ignore its neighbours and to trap each molecule that strikes it while it's empty. Desorption follows from that by detailed balance. “At once” marks a constant over kT/h, about 10¹³ s⁻¹, where this theory fails and no spread is given. A reaction's rate is how fast an unreacted site is converted for good, if that were its only reaction. A product can fall back until its by-product leaves, or until a further step uses it up, which is assumed to take a second. Only the time that a site spends unreacted is counted, unless a reaction's note says otherwise, so a rate can exceed that step's. A layer's group that leaves as a molecule counts as lost only once it's in the gas. An H atom that splits off an arriving molecule on a metal is assumed not to return. The rate includes the wait for a molecule, so it can't exceed the collisions, and methods that all reach that limit may still differ on the barrier. Tunnelling, other conformers and a weakly bound molecule's free gliding are left out, so the spread isn't the whole error. These are single steps on an ideal face, and not rates of growth.", "celsius": [150, 250, 350], "pressures_Pa": {"precursor": 10, "inhibitor": 100, "co-reactant": 100}}, "surfaces": {"Ru(0001)": {"is": "bare Ru(0001)", "work_function_eV": {"r²SCAN+rVV10": 5.15}}, "SiOCH": {"is": "methylated amorphous SiO₂ (a model of SiOCH), with 2.8 Si–CH₃ and 1.4 OH per nm²", "note": "This is one patch of 1.5 nm² of one glass, whose sites differ from each other and from other patches'. It has strained small rings, and hollows about 5 Å deep. Its methyls are all on top, where a real low-k film also has them inside, and often pores.", "slab's_band_edges_from_the_vacuum_eV": {"r²SCAN+rVV10": {"highest_filled": -7.73, "lowest_empty": -1.43}, "HSE06-D3(BJ)": {"highest_filled": -8.57, "lowest_empty": -1.24}}}}, "precursor_on_the_clean_surfaces": {"Ru(0001)": {"cell": "1.01 nm², 64 atoms before the gas, 3×3 k-points and 540 eV", "doubts": ["Some of these results are doubtful; see the notes after them."], "whole_molecule": {"held_by": "9 bonds between its O and the face's Ru and 1 bond between its Ru and the face's Ru", "shortest_distances_Å": {"its O to the face's Ru": 2.13, "its Ru to the face's Ru": 2.78}, "its_most_stretched_bond": "Ru–O, by 17%", "bader_charge_of_the_bound_molecule_e": -1.9, "binding_energy_eV": {"r²SCAN+rVV10": -4.76, "rev-vdW-DF2": -4.09, "optB88-vdW": -4.15, "spread": "0.67 eV (14%)"}, "vibrations": "calculated", "desorption": {"log10_prefactor_per_second_at_250_C": 16.8, "log10_rate_constant_per_second": {"r²SCAN+rVV10": [-39.2, -28.5, -21.2], "rev-vdW-DF2": [-31.1, -21.9, -15.7], "optB88-vdW": [-31.9, -22.5, -16.2], "spread": [8.1, 6.6, 5.5]}}}, "fastest_reaction_by_r²SCAN+rVV10_at_250_C": {"equation": "RuO₄ → RuO₃* + O*", "doubts": ["Some of these results are doubtful; see the notes after them."], "sort": "scission of its Ru–O bond", "lengths_at_its_top_Å": {"Ru–O, parting": 2.31}, "bader_charge_of_the_gas's_atoms_at_its_end_e": -2.4, "reaction_energy_eV": {"r²SCAN+rVV10": -5.64, "rev-vdW-DF2": -4.83, "optB88-vdW": -4.86, "spread": "0.81 eV (14%)"}, "vibrations": "calculated", "notes_on_the_results": {"doubts": ["One of its bonds parts where no saddle was located, so its saddle is that of another stage.", "Its reaction energy is that of a lower form of the product, to which no way was calculated."]}}, "notes_on_the_results": {"doubts": ["The search for poses also met a reacted state (RuO₄ → RuO₂* + O* + O*) at about -6.7 eV in r²SCAN+rVV10, below the bound molecule and every product on the surface that is given. No path to it is given, so the molecule may be held more firmly than these values and rates suggest.", "One of its paths starts from a minimum at about -5.3 eV in r²SCAN+rVV10, which lies below the bound molecule but wasn't counted as whole. A molecule that settles there is held more firmly, and may face higher barriers, than is given."]}}, "SiOCH": {"cell": "1.45 nm², 109 atoms before the gas, 1×1 k-points and 540 eV", "doubts": ["Some of these results are doubtful; see the notes after them."], "whole_molecule": {"held_by": "1 hydrogen bond between its O and the face's H", "shortest_distances_Å": {"its O to the face's H": 2.04}, "bader_charge_of_the_bound_molecule_e": -0.03, "binding_energy_eV": {"r²SCAN+rVV10": -0.6, "rev-vdW-DF2": -0.48, "optB88-vdW": -0.69, "HSE06-D3(BJ)": -0.7, "ωB97M-V": -0.58, "spread": "0.22 eV (37%)"}, "vibrations": "calculated", "desorption": {"log10_prefactor_per_second_at_250_C": 15.4, "log10_rate_constant_per_second": {"r²SCAN+rVV10": [9.5, 10.7, 11.4], "rev-vdW-DF2": [11.0, 11.9, 12.5], "optB88-vdW": [8.5, 9.8, 10.7], "HSE06-D3(BJ)": [8.4, 9.8, 10.6], "ωB97M-V": [9.8, 10.9, 11.6], "spread": [2.6, 2.1, 1.9]}}}, "fastest_reaction_by_r²SCAN+rVV10_at_250_C": {"equation": "C–H* + RuO₄ → C–(RuO₄·H)*", "doubts": ["Some of these results are doubtful; see the notes after them."], "sort": "addition of the face's C–H to two of its oxo ligands", "lengths_at_its_top_Å": {"C–H, parting": 1.49, "H–O, forming": 1.12, "O–C, forming": 2.27}, "bader_charge_of_the_gas's_atoms_at_its_end_e": -1.21, "reaction_energy_eV": {"r²SCAN+rVV10": -1.36, "rev-vdW-DF2": -1.07, "optB88-vdW": -1.23, "HSE06-D3(BJ)": -2.16, "ωB97M-V": -2.54, "spread": "1.47 eV (108%)"}, "vibrations": "calculated", "log10_prefactor_per_second_at_250_C": 11.5, "notes_on_the_results": {"doubts": ["Its reaction energy is that of a lower form of the product, to which no way was calculated."]}}, "other_reactions": [{"equation": "O–H* + RuO₄ → O–RuO₃(OH)*", "r²SCAN+rVV10": {"reaction_energy_eV": 0.54}, "notes_on_the_results": {"doubts": ["At 250 °C its product mostly falls back."]}}], "notes_on_the_results": {"doubts": ["The search for poses also met a reacted state at about -1.7 eV in r²SCAN+rVV10, below the bound molecule and every product on the surface that is given. No path to it is given, so the molecule may be held more firmly than these values and rates suggest."]}}}, "inhibitor_on_the_clean_surfaces": {"Ru(0001)": {"cell": "1.01 nm², 64 atoms before the gas, 3×3 k-points and 510 eV", "whole_molecule": {"held_by": "2 bonds between its S and the face's Ru", "shortest_distances_Å": {"its S to the face's Ru": 2.3}, "bader_charge_of_the_bound_molecule_e": 0.01, "binding_energy_eV": {"r²SCAN+rVV10": -1.94, "rev-vdW-DF2": -1.69, "optB88-vdW": -1.6, "spread": "0.34 eV (18%)"}, "vibrations": "calculated", "desorption": {"log10_prefactor_per_second_at_250_C": 17.4, "log10_rate_constant_per_second": {"r²SCAN+rVV10": [-4.7, -0.4, 2.4], "rev-vdW-DF2": [-1.7, 2.0, 4.4], "optB88-vdW": [-0.7, 2.8, 5.1], "spread": [4.0, 3.2, 2.7]}}}, "fastest_reaction_by_r²SCAN+rVV10_at_250_C": {"equation": "EtSH → SEt* + H*, by S–H scission", "sort": "scission of its S–H bond", "lengths_at_its_top_Å": {"S–H, parting": 1.42}, "bader_charge_of_the_gas's_atoms_at_its_end_e": -0.52, "reaction_energy_eV": {"r²SCAN+rVV10": -3.37, "rev-vdW-DF2": -3.01, "optB88-vdW": -2.86, "spread": "0.51 eV (15%)"}, "vibrations": "calculated and estimated", "log10_prefactor_per_second_at_250_C": 12.5}, "other_reactions": [{"equation": "EtSH → C₂H₅S* + H*", "r²SCAN+rVV10": {"reaction_energy_eV": -3.37}}, {"equation": "EtSH → C₂H₅S* + H*, by C–H scission", "doubts": ["Some of these results are doubtful; see the notes after them."], "r²SCAN+rVV10": {"reaction_energy_eV": -2.23}, "notes_on_the_results": {"doubts": ["Another proposed path, which might be lower, came to nothing in DFT.", "Its reaction energy is that of a lower form of the product, to which no way was calculated."]}}]}, "SiOCH": {"cell": "1.45 nm², 109 atoms before the gas, 1×1 k-points and 540 eV", "whole_molecule": {"held_by": "1 hydrogen bond between its S and the face's H", "shortest_distances_Å": {"its S to the face's H": 2.31}, "bader_charge_of_the_bound_molecule_e": 0.04, "binding_energy_eV": {"r²SCAN+rVV10": -0.62, "rev-vdW-DF2": -0.61, "optB88-vdW": -0.78, "HSE06-D3(BJ)": -0.71, "ωB97M-V": -0.63, "spread": "0.17 eV (27%)"}, "vibrations": "calculated", "desorption": {"log10_prefactor_per_second_at_250_C": 16.0, "log10_rate_constant_per_second": {"r²SCAN+rVV10": [9.9, 11.1, 11.9], "rev-vdW-DF2": [10.2, 11.3, 12.0], "optB88-vdW": [8.1, 9.6, 10.6], "HSE06-D3(BJ)": [8.9, 10.3, 11.2], "ωB97M-V": [9.8, 11.0, 11.8], "spread": [2.1, 1.7, 1.4]}}}, "fastest_reaction_by_r²SCAN+rVV10_at_250_C": {"equation": "OH* + EtSH → SEt* + H₂O", "sort": "condensation of its S–H with the face's O–H group", "lengths_at_its_top_Å": {"S–H, parting": 1.77, "Si–O, parting": 1.8, "H–O, forming": 1.11, "Si–S, forming": 2.4}, "reaction_energy_with_the_by_product_in_the_gas_eV": {"r²SCAN+rVV10": 0.39, "rev-vdW-DF2": 0.34, "optB88-vdW": 0.28, "HSE06-D3(BJ)": 0.25, "ωB97M-V": 0.36, "spread": "0.14 eV (36%)"}, "desorption_barrier_of_the_by_product_eV": {"r²SCAN+rVV10": 0.36, "rev-vdW-DF2": 0.3, "optB88-vdW": 0.37, "HSE06-D3(BJ)": 0.32, "ωB97M-V": 0.33, "spread": "0.07 eV (19%)"}, "vibrations": "calculated and estimated", "log10_prefactor_per_second_at_250_C": 11.5}, "other_reactions": [{"equation": "EtSH → SEt* + H*, by S–H scission, opening one of the face's Si–O bonds", "r²SCAN+rVV10": {"reaction_energy_eV": -0.34}, "notes_on_the_results": {"doubts": ["At 250 °C its product mostly falls back."]}}]}}, "inhibitor_layers": {"Ru(0001)": {"form": "a layer of C₂H₅S from EtSH, held by S–Ru bonds (EtSH → C₂H₅S* + ½ H₂)", "molecules_in_the_cell": 10, "molecules_per_nm2": 6.3, "height_Å": 5.3, "bonds_to_the_face": {"S–Ru": {"for_each_molecule": 2.6, "mean_Å": 2.36}}, "share_of_the_face_hidden_from_above": 0.98, "widest_opening_from_above_Å": 0.7, "widest_opening_with_one_missing_Å": 0.7, "energy_of_adding_the_first_eV": {"r²SCAN+rVV10": -2.73, "rev-vdW-DF2": -2.5, "optB88-vdW": -2.42, "spread": "0.31 eV (11%)"}, "loss_by_heat": {"equation": "C₂H₅S* → C₂H₅* + S*", "doubts": ["Some of these results are doubtful; see the notes after them."], "reaction_energy_eV": {"r²SCAN+rVV10": -0.01, "rev-vdW-DF2": 0.01, "optB88-vdW": 0.02, "spread": "0.03 eV"}, "vibrations": "calculated and estimated", "log10_rate_of_crossing_its_top_per_molecule_per_second": {"r²SCAN+rVV10": [3.3, 5.2, 6.4], "rev-vdW-DF2": [3.9, 5.6, 6.8], "optB88-vdW": [3.5, 5.3, 6.6], "spread": [0.6, 0.4, 0.4]}, "notes_on_the_results": {"doubts": ["By r²SCAN+rVV10 at 250 °C its product mostly falls back, so its rate of crossing is an upper limit on its decomposing by this path.", "In C₂H₅S* → C₂H₅* + S* nothing was followed to the gas. Its products lie where the path ended, which may be far above their lowest places. So the molecule may decompose nearly as fast as it crosses that top.", "The layer is crowded, in that its weakest molecule gains 1.5 eV less than a lone one in r²SCAN+rVV10. Any one molecule's loss can relieve that, so a fast loss may only thin the layer."]}}, "loss_by_H₂": {"equation": "C₂H₅S* + H₂ → EtSH + H*", "doubts": ["Some of these results are doubtful; see the notes after them."], "reaction_energy_with_the_by_product_in_the_gas_eV": {"r²SCAN+rVV10": 0.92, "rev-vdW-DF2": 0.86, "optB88-vdW": 0.92, "spread": "0.06 eV (7%)"}, "vibrations": "calculated", "log10_rate_per_molecule_per_second": {"r²SCAN+rVV10": [-5.0, -3.1, -1.9], "rev-vdW-DF2": [-5.4, -3.5, -2.2], "optB88-vdW": [-5.5, -3.6, -2.3], "spread": [0.5, 0.5, 0.4]}, "notes_on_the_results": {"doubts": ["The layer is crowded, in that its weakest molecule gains 1.5 eV less than a lone one in r²SCAN+rVV10. Any one molecule's loss can relieve that, so a fast loss may only thin the layer."]}}}, "SiOCH": {"no_layer": "No layer was built, since by r²SCAN+rVV10 the whole molecule leaves within a second even at 100 °C, and no reaction that was found would leave a lasting product within an hour at 1 kPa and up to 400 °C."}}, "precursor_on_a_full_layer": {"Ru(0001)": {"note": "These take the layer as given, though r²SCAN+rVV10 doesn't show it to stay at 150 or 250 or 350 °C.", "cell": "1.57 nm², with 180 atoms in the slab and its layer, 2×2 k-points and a cutoff of 540 eV", "doubts": ["Some of these results are doubtful; see the notes after them."], "not_searched": ["No further reaction was searched, since in the learned potential the precursor reacts freely with the face itself."], "whole_molecule": {"held_by": "the charge that it has traded with the surface, with no bond or hydrogen bond, going by distances", "shortest_distances_Å": {"its O to an inhibitor's H": 2.24}, "height_of_its_Ru_above_the_undisturbed_layer's_highest_heavy_atom_Å": 2.2, "bader_charge_of_the_bound_molecule_e": -0.78, "binding_energy_eV": {"r²SCAN+rVV10": -1.46, "rev-vdW-DF2": -1.04, "optB88-vdW": -1.16, "spread": "0.42 eV (29%)"}, "vibrations": "estimated", "desorption": {"log10_prefactor_per_second_at_250_C": 15.4, "log10_rate_constant_per_second": {"r²SCAN+rVV10": [-0.7, 2.4, 4.5], "rev-vdW-DF2": [4.4, 6.5, 7.9], "optB88-vdW": [2.9, 5.3, 6.9], "spread": [5.1, 4.1, 3.4]}}}, "note_on_the_rates": "They take the molecule to wait as the bound ion, whose coverage isn't known. An empty site's rate, which is an upper limit, has a log10 of 3.6 at 250 °C in r²SCAN+rVV10.", "notes_on_the_results": {"doubts": ["The whole precursor binds more strongly once it has entered between the inhibitors, which is listed as a reaction.", "The bound precursor is partly or wholly an ion, with no bond to the face or the layer. Such ions repel, so this binding holds only for about one to a cell, and doesn't show that they would fill the sites. No hybrid checked that transfer of charge, which semilocal functionals tend to overstate."]}}}, "precursor_on_a_layer_with_one_molecule_missing": {"Ru(0001)": {"note": "These take the layer as given, though r²SCAN+rVV10 doesn't show it to stay at 150 or 250 or 350 °C.", "cell": "1.57 nm², with 172 atoms in the slab and its layer, 2×2 k-points and a cutoff of 540 eV", "doubts": ["Some of these results are doubtful; see the notes after them."], "not_searched": ["No further reaction was searched, since in the learned potential the precursor reacts freely with the face itself."], "whole_molecule": {"held_by": "bonding of its O to the face's Ru", "shortest_distances_Å": {"its O to the face's Ru": 1.94}, "height_of_its_Ru_above_the_undisturbed_layer's_highest_heavy_atom_Å": -1.8, "bader_charge_of_the_bound_molecule_e": -1.57, "binding_energy_eV": {"r²SCAN+rVV10": -3.32, "rev-vdW-DF2": -2.76, "optB88-vdW": -3.01, "spread": "0.56 eV (17%)"}, "vibrations": "estimated", "desorption": {"log10_prefactor_per_second_at_250_C": 17.7, "log10_rate_constant_per_second": {"r²SCAN+rVV10": [-21.6, -14.1, -9.0], "rev-vdW-DF2": [-14.9, -8.7, -4.4], "optB88-vdW": [-17.9, -11.1, -6.5], "spread": [6.7, 5.4, 4.6]}}}, "fastest_reaction_by_r²SCAN+rVV10_at_250_C": {"equation": "RuO₄ → RuO₃* + O*", "doubts": ["Some of these results are doubtful; see the notes after them."], "sort": "scission of its Ru–O bond", "lengths_at_its_top_Å": {"Ru–O, parting": 1.86}, "reaction_energy_eV": {"r²SCAN+rVV10": -4.11, "rev-vdW-DF2": -3.46, "optB88-vdW": -3.58, "spread": "0.65 eV (16%)"}, "vibrations": "from the clean face and estimated", "log10_prefactor_per_second_at_250_C": 13.2, "notes_on_the_results": {"doubts": ["Its saddle wasn't followed down to the reactants and the products.", "The search moved inhibitors by up to 1.6 Å across the face, and the energies include that. No barrier to those moves was calculated, so the layer may block more than this shows."]}}, "notes_on_the_results": {"doubts": ["The search moved inhibitors by up to 1.8 Å across the face, and the energies include that. No barrier to those moves was calculated, so the layer may block more than this shows."]}}}, "comparison": {"about": "These are calculated steps on ideal slabs, and no forecast of whether or where a film grows, even where the methods agree. A rule that we built on such steps called 22 of 50 published cases of selective deposition rightly (44%), where always saying “no selectivity” gets 25. What follows comes from the same states as the rates above. The precursor's uptake is how often an empty site gains it for at least a second. Where the bound molecule stays that long, every collision is assumed to count, less any that a calculated saddle before that state turns back. Otherwise it's the collisions times the chance of its likeliest reaction that leaves its central atom there. It has a range where a product can fall back or carry that atom off, or where the whole molecule, if it ignored its neighbours, would fill most sites but leaves within a second, as the further step that uses that state up takes a second or no time. Where r²SCAN+rVV10 has a by-product leave within that second, its calculated exit is the further step, and gives no range. By our own criterion the inhibitor stays where a lone molecule takes the layer's form within 100 s at 100 Pa, and then can't return to the gas within a second. A form that loses an H to a metal, or an acidic one to a bare metallic nitride's N or a metal's adsorbed O (whose hop to the metal is assumed), stays instead unless it's over 0.2 eV uphill in free energy, with that H adsorbed or gone as H₂ at 0.1 Pa, and always where we lack the H's energy. The layer is then taken to be complete, unless heat removes one of its molecules, or takes one over the top of a scission on a metal (other than a β hydrogen's), within a second, which may only thin it, and the precursor then has no rate. Nor has it where a form that wouldn't last crosses such a top, or loses one of two fragments other than H, sooner than it returns to the gas. Otherwise, where no form stays the surface is taken to be clean, though a few molecules may still break there, and where only another form does, whose layer wasn't calculated, the precursor has no rate. A layer is full by our own cut-off on what a further molecule gains, and a missing molecule's site is as it was before the inhibitor came. Further bonds, cross-links and reactions of a molecule's leftover ligands are left out, and only a few sorts of loss were searched. A form that has given off a by-product is assumed not to return, though on a hydroxylated oxide it might, by taking a neighbouring OH's proton.", "the_inhibitor's_fate": {"Ru(0001)": {"r²SCAN+rVV10": ["thins or decomposes", "thins or decomposes", "thins or decomposes"], "rev-vdW-DF2": ["thins or decomposes", "thins or decomposes", "thins or decomposes"], "optB88-vdW": ["thins or decomposes", "thins or decomposes", "thins or decomposes"]}, "SiOCH": {"r²SCAN+rVV10": ["reacts too slowly to stay", "reacts too slowly to stay", "reacts too slowly to stay"], "rev-vdW-DF2": ["reacts too slowly to stay", "reacts too slowly to stay", "reacts too slowly to stay"], "optB88-vdW": ["reacts too slowly to stay", "reacts too slowly to stay", "reacts too slowly to stay"], "HSE06-D3(BJ)": ["reacts too slowly to stay", "reacts too slowly to stay", "reacts too slowly to stay"], "ωB97M-V": ["reacts too slowly to stay", "reacts too slowly to stay", "reacts too slowly to stay"]}}, "log10_of_the_precursor's_uptake_on_Ru(0001)_over_that_on_SiOCH": {"without the inhibitor": {"r²SCAN+rVV10": [13.2, 11.5, 10.2], "rev-vdW-DF2": [13.8, 11.9, 10.6], "optB88-vdW": [12.0, 10.5, 9.5], "spread": [1.8, 1.4, 1.1]}}, "at_250_C": {"the inhibitor": "By r²SCAN+rVV10, on Ru(0001) the inhibitor thins or decomposes, and on SiOCH it reacts too slowly to stay. On Ru(0001) heat breaks up a better-held molecule of the layer in very roughly 10^-5 s (C₂H₅S* → C₂H₅* + S*, +0.0 eV), though its fragments may rejoin. What that leaves can differ from the calculated gap.", "without the inhibitor": "By r²SCAN+rVV10, on Ru(0001) the precursor binds by 4.8 eV and stays, and is assumed to be taken up at every collision, which is an upper limit, as any barrier on its way in is left out. On SiOCH the precursor is taken up by reacting (C–H* + RuO₄ → C–(RuO₄·H)*), at about 10^-7 s⁻¹. On SiOCH a reaction whose path wasn't found could be faster. Its calculated uptake is at least tenfold faster on Ru(0001) by all 3 methods."}}, "run_times": {"about": "Measured hours of all the calculations that this pair draws on, most of which other records share. A card is a GPU.", "programs": ["dft", "dft", "PET-MAD-S 1.6.0", "simple-dftd3 1.7"], "r²SCAN+rVV10": {"core_hours": 1242.02, "card_hours": 0.61}, "rev-vdW-DF2": {"core_hours": 285.85}, "optB88-vdW": {"core_hours": 187.23}, "HSE06-D3(BJ)": {"core_hours": 0.11, "card_hours": 0.09}, "ωB97M-V": {"core_hours": 0.29, "card_hours": 0.17}, "searches, and other runs": {"core_hours": 538.87, "card_hours": 0.19}}}